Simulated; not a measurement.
{"step": "CH3CH(CH3)OH* → CH3CH(CH3)O* + H*", "covered_by": "(Cp)*, 4 in the cell, or 2.3 a nm²", "abbreviations": {"Cp": "cyclopentadienyl, C5H5"}, "face": "Mo(110)", "about": "Part of a network of reactions for the thermal atomic layer deposition of Mo on itself. The slab was cut from the crystal at rev-vdW-DF2's lattice (a = 3.149 Å), and is 6.7 Å thick, with its lowest 50% of atoms held. In rev-vdW-DF2's tests of this slab with Cl, CO and an adatom, a finer k-mesh than the energies' moved an energy of adsorption by up to 0.03 eV (1.5%), a wider cell (where the site was the same) by 0.02 eV (0.8%), and more held layers by 0.02 eV (0.9%), where the percentages are of those energies' mean size. ", "method": "Plane-wave PAW DFT in our DFT code. rev-vdW-DF2 made the structures and vibrations, from starts that learned potentials proposed, and r²SCAN+rVV10, optB88-vdW and RPBE are single points on those structures. optB88-vdW is close kin to rev-vdW-DF2, so their agreement shows little. RPBE has no dispersion, so it binds large fragments too weakly, to the slab and to each other. A star marks what is adsorbed. Energies are electronic, with no zero-point energy unless they say so. PET-MAD ran with D3 dispersion. The slab is Mo100, with its lowest 50 atoms held, in a cell of 1.75 nm² by 25 Å, with a dipole correction. Its k-mesh is 2×2 shifted for structures and 3×3 for energies, which are extrapolated from a Gaussian smearing of 0.2 eV. Each energy had a search for lower electronic states. rev-vdW-DF2's also tested for a magnet, and the other methods have spin only where it found one. In a bond or a structure the slab's atoms are marked (s) and the layer's (l), and z is from the slab's highest atom under the layer alone. Atoms count as bonded within 1.22 times the sum of their covalent radii plus 0.1 Å, and hollows of different stacking aren't told apart. Wavenumbers are with the slab held still, so by the reduced mass the stretch of a bond to one of its atoms is too low, by up to about half where that atom is much the lighter. The layer is held still too, so the stretch of a heavy atom's bond to one of its light atoms can be several times too low. The layer's copies are spectators, and whatever the equation names is added to them. Every structure has that same count, which stay whole on the slab but are arranged anew, and its energy is taken against the layer alone, as its own search arranged it, which needn't be the lowest way. What is added can squeeze the spectators into the rest of a small cell, which can cost more than on a wide face at this coverage. Only a metal atom that is added, bare or in a complex, may bond to spectators, and not if one of its ligands is their like. Any other bond to one counts as another species, and so as another step. Whether such a layer would form, or last at a process's temperature, isn't tested here. Each reactant and product is at its lowest found, in a cell of its own with the whole layer.", "the_layer_alone_in_rev-vdW-DF2": {"copies_by_their_bonds": {"C to 1 Mo; C to 2 Mo (×4)": 4}}, "search": "The learned potential PET-MAD began 18 scans and 40 guesses with the bonds half made, tried tops in 80 further arrangements of the spectators, and refined the lowest. DFT tried 3 of its lowest paths, and a lower one may exist. Moves between sites, of the spectators too, are taken to be faster than the step.", "known_errors": ["Against 15 barriers of small molecules on Ru, Rh, Ir and NiAl, derived from measurements (three are those of functionals that match molecular beams, one of them RPBE), the mean absolute error was 0.41 eV (46% of the mean size) in rev-vdW-DF2, 0.50 (55%) in r²SCAN+rVV10, 0.35 (39%) in optB88-vdW and 0.16 (18%) in RPBE. On average rev-vdW-DF2 put the 7 from the gas 0.56 eV (77%) too low, the 5 splittings on the surface 0.29 eV (31%) too low and the 3 recombinations 0.28 eV (22%) too high. In rev-vdW-DF2, 29 differences between them of over 0.2 eV (0.87 on average) were 58% off, and 86% had the right sign. So rev-vdW-DF2 missed our pass mark (0.2 eV and 25%, with differences under 50% off and 85% right in sign). RPBE met it. Trends between faces are barely tested. No measured case had a halogen, a precursor or a large ligand, or was on Mo or a silicide.", "That check is of clean faces. Among spectators only two values were checked, water's binding among O on Ru and CO's barrier to burning among O on Rh (with 0.44 of a layer, against the measured 0.5), and the mean absolute error was 0.18 eV (20% of the mean size) in rev-vdW-DF2, 0.33 (37%) in r²SCAN+rVV10, 0.18 (21%) in optB88-vdW and 0.27 (30%) in RPBE. These are too few for a pass.", "A lower arrangement may exist. A fragment that is no step's reactant has seldom had such a start.", "Of 161 random states and tops on covered faces, a search twice as long from another seed found one lower by over 0.1 eV for 29 (18%), by 1.12 eV at most, and only a higher one for 25. It found one for 1 of the 2 that had none.", "In 14 random cases with no spin in the narrower cells, VASP's r²SCAN+rVV10 gave the saddles' heights over their two ends within 0.008 eV of this program's on average (1.0% of their mean size), and 0.04 eV at worst."], "outcome": "The top is a saddle that was converged on DFT's forces, with a negative curvature along its mode. DFT relaxations from its two sides gave the structures before and after it. Those could stop at 0.05 eV/Å, so either may be a shelf and no true minimum.", "top_above_the_reactants_eV": {"covered": {"rev-vdW-DF2": 0.22, "r²SCAN+rVV10": 0.26, "optB88-vdW": 0.23, "RPBE": 0.26, "range": "0.04 eV, 16% of their mean size (0.04 eV without RPBE)"}, "clean": {"rev-vdW-DF2": 0.28, "r²SCAN+rVV10": 0.29, "optB88-vdW": 0.3, "RPBE": 0.37}}, "top_above_the_free_molecule_eV": {"covered": {"rev-vdW-DF2": -0.58, "r²SCAN+rVV10": -0.69, "optB88-vdW": -0.65, "RPBE": 0.79, "range": "1.48 eV, 218% of their mean size (0.11 eV without RPBE)", "signs": "differ, but only by RPBE's"}, "clean": {"rev-vdW-DF2": -0.75, "r²SCAN+rVV10": -0.9, "optB88-vdW": -0.78, "RPBE": 0.24}}, "rise_of_the_top_from_the_clean_face_eV": {"rev-vdW-DF2": 0.17, "r²SCAN+rVV10": 0.21, "optB88-vdW": 0.13, "RPBE": 0.56, "range": "0.43 eV, 161% of their mean size (0.08 eV without RPBE)", "signs": "agree"}, "rates": {"about": "By transition-state theory, at kT/h over the highest in free energy of the top and the two sides, with no tunnelling, diffusion or count of equivalent paths. Where two fragments meet, a constant is per site, and is to be multiplied by both coverages. The adsorbate's atoms vibrate harmonically on a rigid slab, with imaginary modes and those under 50 cm⁻¹ raised to that, which understates the entropy of what is loosely bound. They leave out the layer's own vibrations and the entropy of its arrangements. The products apart have no energy here, so no rise to them is counted.", "°C": [200, 300, 400], "forward": {"rev-vdW-DF2_zero_point_change_to_the_top_eV": -0.17, "rev-vdW-DF2_prefactor_over_the_top_at_300_°C_per_s": "4.7e+12", "log10_rate_constant_per_s": {"rev-vdW-DF2": [12.1, 12.2, 12.3], "r²SCAN+rVV10": [11.6, 11.9, 12.0], "optB88-vdW": [12.0, 12.1, 12.3], "RPBE": [11.6, 11.9, 12.0], "range": [0.5, 0.3, 0.3], "range_without_RPBE": [0.5, 0.3, 0.3]}}, "from_the_gas": {"about": "Of an ideal gas that is trapped at every collision, and then either leaves or takes this step, on 15 sites a nm². It assumes a free way to where the path begins, which may be a ready hole in the layer, so the real chance may be orders of magnitude lower.", "collisions_per_site_and_s_at_10_Pa": [10000.0, 9500.0, 8700.0], "log10_chance_per_collision_if_the_way_in_is_free": {"rev-vdW-DF2": [0.0, 0.0, -0.1], "r²SCAN+rVV10": [0.0, 0.0, 0.0], "optB88-vdW": [0.0, 0.0, 0.0], "RPBE": [-11.9, -10.5, -9.5], "range": [11.9, 10.5, 9.5], "range_without_RPBE": [0.0, 0.0, 0.1]}}}, "in_rev-vdW-DF2": {"apart": {"CH3CH(CH3)OH*": "O to 2 Mo", "H*": "H to 3 Mo"}, "along_the_path": {"before": {"eV_against_the_top_on_the_structures_mesh": -0.18, "parting_O11–H12_Å": 0.99, "bonded": "O to 2 Mo"}, "top": {"eV_against_the_top_on_the_structures_mesh": 0.0, "parting_O11–H12_Å": 1.19, "bonded": "O to 2 Mo; H to 1 Mo"}, "after": {"eV_against_the_top_on_the_structures_mesh": -1.43, "parting_O11–H12_Å": 2.25, "bonded": "O to 2 Mo; H to 3 Mo"}}, "at_the_top": {"bonds_to_the_slab_Å": {"O11–Mo(s)": [2.29, 2.31], "H12–Mo(s)": [2.13]}, "own_bonds_Å": {"C1–C5": 1.52, "C5–C7": 1.51, "C5–O11": 1.47, "O11–H12": 1.19}, "bader_charge_e": -0.37, "bader_charges_e": {"C1": 0.01, "C5": 0.42, "C7": 0.02, "O11": -1.08}, "work_function_eV": {"the_layer_alone": 3.47, "with_it": 3.34}, "wavenumbers_cm-1": "1168i 62 87 111 153 181 211 256 306 382 439 487 694 766 884 906 918 1076 1126 1152 1257 1318 1341 1358 1373 1423 1430 1435 1451 2861 2910 2937 2979 3001 3007 3021", "to_the_nearest_spectators_Å": ["H6–H(l) 2.09", "H8–H(l) 2.17", "H9–H(l) 2.26"], "structure_Å": "C1 0.00 0.00 3.59; H2 -0.19 -0.65 4.46; H3 -0.82 -0.14 2.87; H4 0.00 1.05 3.94; C5 1.33 -0.36 2.95; H6 1.32 -1.41 2.59; C7 2.52 -0.17 3.87; H8 3.45 -0.42 3.33; H9 2.59 0.88 4.22; H10 2.43 -0.82 4.74; O11 1.53 0.43 1.73; H12 0.95 1.43 1.44; Mo(s) 0.18 0.23 -0.14; Mo(s) 2.93 0.12 -0.06; H(l) -0.40 -2.60 2.45; H(l) 5.41 0.43 2.95; H(l) 3.22 2.22 2.51"}}, "notes": ["Some of the clean face's values are from a cell of another width.", "In RPBE the reactant lies above the free molecule at this structure, so barriers and rates from that state mean little there."], "doubts": ["The barrier to getting through the layer from the gas has no estimate here, and may be what limits this step."], "run_times": ["a search for a fragment's layers with the learned potential PET-MAD (190 atoms): 2,971 s on 16 vCPUs (AMD EPYC).", "anneals by molecular dynamics, and relaxations with a learned potential, and not DFT (140 atoms): 164 s on one shared H100.", "relaxations with a learned potential, and not DFT (140 atoms): 1 s on one shared H100.", "rev-vdW-DF2 relaxation of a slab in our DFT code, 4 runs (140 atoms): 162 to 389 s each on 16 vCPUs (AMD EPYC).", "rev-vdW-DF2 single point on a slab in our DFT code, with a search for lower electronic states, 3 runs (140 to 152 atoms): 88 to 657 s each on 16 vCPUs (AMD EPYC).", "a search for a fragment's poses with the learned potential PET-MAD (112 atoms): 596 s on 16 vCPUs (AMD EPYC).", "a search for a step's saddles with the learned potential PET-MAD, 2 runs (112 to 152 atoms): 2,062 to 3,806 s each on 16 vCPUs (AMD EPYC, Intel Xeon).", "a search for a fragment's poses among spectators with the learned potential PET-MAD (152 atoms): 1,218 s on 16 vCPUs (Intel Xeon).", "rev-vdW-DF2 search for a saddle and its ends in our DFT code, with the learned potential PET-MAD choosing the steps (152 atoms): 3,718 s on 16 vCPUs (Intel Xeon).", "r²SCAN+rVV10 single point on a slab in our DFT code, with a search for lower electronic states, 2 runs (140 to 152 atoms): 330 to 345 s each on 16 vCPUs (AMD EPYC).", "optB88-vdW single point on a slab in our DFT code, with a search for lower electronic states, 2 runs (140 to 152 atoms): 108 to 168 s each on 16 vCPUs (AMD EPYC).", "RPBE single point on a slab in our DFT code, with a search for lower electronic states, 2 runs (140 to 152 atoms): 78 to 360 s each on 16 vCPUs (AMD EPYC, Intel Xeon).", "rev-vdW-DF2 force constants of an adsorbate by finite differences in our DFT code, 2 runs (152 atoms): 1,798 to 1,884 s each on 16 vCPUs (Intel Xeon)."]}